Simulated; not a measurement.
{"property": "how strain changes a hop's barrier", "host": "fcc Pt", "formula": "Pt", "defect": "Ni on a site of Pt paired with a vacancy of Pt", "symbol": "Ni_Pt–v_Pt", "method": "Plane-wave PAW DFT, in a supercell of 108 sites with 4×4×4 k-points, Methfessel–Paxton smearing of 0.2 eV and the defect's own symmetry, at 0 K and without vibrations, dispersion or spin–orbit coupling. The starts are the lowest form and the highest saddle of the lowest path for long-range travel that a search with elastic bands had found in r²SCAN, without strain and with an older build. That path keeps the vacancy within 4.0 Å of the guest. PBEsol relaxed the atoms to 0.005 eV/Å without strain, and to 0.01 at each strain of the series. The saddle, to twice those forces, came from a minimum-mode search on 2×2×2 k-points that tested its curvature and order once but not its ends, and was mostly followed by relaxations across that mode and our own Newton steps along it. r²SCAN and RPBE each moved the atoms again, without strain. Each method has its own lattice and elastic constants, and its cutoff's middle is 390 eV in PBEsol, 570 eV in r²SCAN and 390 eV in RPBE. Each relaxed cell was searched for lower electronic states of that symmetry. A strained one starts from the unstrained structure and magnetic order, so another form may come lower under strain. Dipoles come from the stress less the perfect supercell's, averaged over the defect's own symmetry.", "known_error": "This kind missed its check against measurements. The main methods missed five measured migration volumes, all small and four of them in metals, by 93% of their mean size on average, and one in its sign. PBEsol came within 15% on average of ten activation volumes of diffusion in Cu, Ag, Au and Al, but those are mostly the vacancy's formation. Five interstitials' anisotropies at rest in bcc metals came within 4% on average, though four were measured only as one range. No compound or saddle's anisotropy was checked. The k-mesh suits the barrier and the migration volume, in which its error mostly cancels, but is coarse for each state's own relaxation volume and dipole. ", "definitions": "Strain and stress are positive in tension. The conventional cell's a lies along x and its b in the plane of x and y, and tensors are listed as xx, yy, zz, yz, xz and xy. The elastic dipole is minus the formation energy's slope in the strain, with the atoms' chemical potentials fixed. The relaxation volume is that energy's slope in the pressure, where 1 Å³ is 6.24 meV/GPa. It's the crystal's change of volume at a fixed number of sites. An atom's listed neighbours are only its nearest, and may leave out bonds that are over about a tenth longer. So these volumes and the series leave out the new site that a vacancy's atom may take elsewhere, which its formation volume and enthalpy would include. The barrier is the saddle's energy over the lowest form's, which needn't lie beside it, and leaves out the defect's formation. The migration dipole is the saddle's less the mean over the lowest form's orientations, and a positive migration volume means that pressure raises the barrier. Under biaxial strain the crystal is a film on the named plane with a free face, and under uniaxial stress a bar along the named direction with free sides, both by linear elasticity. Slopes are for the printed orientation under each equivalent plane or direction. The series takes at each sign the one that lowers the energy most, as if the defect could turn, and does so for the form and the saddle separately, so it gives the easiest copy of this hop, which needn't be enough for long-range travel. The barrier's slopes hold only while a strain splits the lowest form's orientations by less than kT.", "notes": ["Another form lay within 0.15 eV of the lowest, and could fall below it under strain.", "r²SCAN has no value for the lowest form, since the perfect supercell fell into another electronic state.", "r²SCAN has no value for the saddle, since the perfect supercell fell into another electronic state.", "At some strains the program doubted the state or energy of the saddle (replaced_spins)."], "host_crystal": {"space_group": "Fm-3m", "a_b_c_Å": {"PBEsol": [3.918, 3.918, 3.918], "r²SCAN": [3.94, 3.94, 3.94], "RPBE": [3.992, 3.992, 3.992]}, "volume_per_atom_Å3": {"PBEsol": 15.03, "r²SCAN": 15.29, "RPBE": 15.91}, "bulk_modulus_GPa": {"PBEsol": 288, "r²SCAN": 272, "RPBE": 231}, "elastic_constants_in_PBEsol_GPa": {"C11": 359, "C12": 253, "C44": 76}}, "lowest_form": {"structure_in_PBEsol": {"point_group_within_0.04_Å": "4mm", "in_words": "One Ni has 12 Pt at 2.70 to 2.74 Å, and lies on a site of Pt, which in the perfect crystal has 12 neighbours at a mean 2.77 Å. A site of Pt, which in the perfect crystal has 12 neighbours at a mean 2.77 Å, is empty, with 12 Pt at 2.69 to 2.70 Å from its middle. The largest moments, in μB, are 0.69 on Ni.", "nearest_atoms_Å": ["Ni 1.95 0.00 0.00", "Pt -1.94 1.90 1.90", "Pt -1.94 -1.90 1.90", "Pt -1.94 1.90 -1.90", "Pt -1.94 -1.90 -1.90", "Pt -0.01 1.88 0.00", "Pt -0.01 0.00 1.88", "Pt 1.95 1.91 1.91", "Pt -3.86 1.91 0.00", "Pt -3.86 0.00 1.91", "Pt -0.01 -1.88 0.00", "Pt 1.95 -1.91 1.91", "Pt -0.01 0.00 -1.88", "Pt 1.95 1.91 -1.91", "Pt -3.86 -1.91 0.00", "Pt -3.86 0.00 -1.91", "Pt 1.95 -1.91 -1.91", "Pt 3.90 1.93 0.00", "Pt 3.90 0.00 1.93", "Pt 3.90 -1.93 0.00"]}, "change_in_the_cell's_moment_μB": {"PBEsol": 2.2, "RPBE": 4.2}, "guest's_moment_μB": {"PBEsol": 0.7, "RPBE": 0.9}, "Bader_charges_and_volumes_in_PBEsol": "Ni +0.44 e and 10.1 Å³", "elastic_dipole_eV": {"PBEsol": [-19.1, -19.0, -19.0, 0.0, 0.0, 0.0], "RPBE": [-15.6, -15.3, -15.3, 0.0, 0.0, 0.0]}, "relaxation_volume_Å3": {"PBEsol": -10.6, "RPBE": -10.7}}, "saddle": {"structure_in_PBEsol": {"point_group_within_0.04_Å": "m", "in_words": "One Ni has 1 Pt at 2.43 Å and 9 Pt at 2.58 to 2.80 Å, and lies 0.25 Å from a site of Pt, which in the perfect crystal has 12 neighbours at a mean 2.77 Å. One Pt lies between the sites, with 1 Ni at 2.43 Å, 3 Pt at 2.52 to 2.62 Å and 2 Pt at 2.78 Å. A site of Pt, which in the perfect crystal has 12 neighbours at a mean 2.77 Å, is empty, with 10 Pt at 2.63 to 2.89 Å and 1 Ni at 2.98 Å from its middle. A second has the same distances.", "nearest_atoms_Å": ["Ni -1.61 -0.75 -0.75", "Pt 0.45 0.16 0.16", "Pt -1.49 1.29 1.29", "Pt 2.69 -0.70 -0.70", "Pt -3.34 -2.66 -0.69", "Pt -3.34 -0.69 -2.66", "Pt 2.57 1.24 1.24", "Pt 0.56 -2.51 -0.62", "Pt 0.56 -0.62 -2.51", "Pt -1.36 -2.60 -2.60", "Pt 0.57 3.12 1.20", "Pt 0.57 1.20 3.12", "Pt 0.57 -2.56 3.14", "Pt 0.57 3.14 -2.56", "Pt -3.36 1.26 -0.69", "Pt -3.36 -0.69 1.26", "Pt -1.36 -2.54 1.23", "Pt -1.36 1.23 -2.54", "Pt 2.52 3.16 -0.68", "Pt 2.52 -0.68 3.16"]}, "change_in_the_cell's_moment_μB": {"PBEsol": 0.0, "RPBE": 3.2}, "guest's_moment_μB": {"PBEsol": 0.0, "RPBE": 0.8}, "Bader_charges_and_volumes_in_PBEsol": "Ni +0.39 e and 9.9 Å³; Pt -0.01 e and 18.0 Å³", "elastic_dipole_eV": {"PBEsol": [-10.4, -18.3, -18.3, -0.3, -0.8, -0.8], "RPBE": [-7.8, -14.3, -14.3, -0.5, -0.6, -0.6]}, "relaxation_volume_Å3": {"PBEsol": -8.7, "RPBE": -8.4}}, "hop": {"largest_moves_between_its_ends": "Pt by (0.0, 1.8, -1.8) Å", "barrier_eV": {"PBEsol": 1.25, "RPBE": 1.08}, "migration_dipole_eV": {"PBEsol": [8.6, 0.7, 0.7, -0.3, -0.8, -0.8], "RPBE": [7.6, 1.1, 1.1, -0.5, -0.6, -0.6]}, "migration_volume_Å3": {"PBEsol": 1.9, "RPBE": 2.2}, "slopes_of_the_barrier": {"meV_per_%_of_biaxial_strain": {"(1 1 1)": {"PBEsol": -54, "RPBE": -48}, "(1 -1 -1)": {"PBEsol": -9, "RPBE": -15}, "(1 1 -1), (1 -1 1)": {"PBEsol": -21, "RPBE": -16}}, "meV_per_%_of_strain_under_uniaxial_stress": {"[1 0 0]": {"PBEsol": -80, "RPBE": -67}, "[0 1 0], [0 0 1]": {"PBEsol": 31, "RPBE": 25}}}, "classical_rates_with_an_assumed_prefactor_of_1e13_per_s": {"at_400_°C": {"log10_of_hops_per_s": {"PBEsol": 3.6, "RPBE": 4.9}, "factor_at_1_GPa_of_pressure": {"PBEsol": 0.82, "RPBE": 0.79}, "range_of_the_methods_in_decades": 1.3}}}, "agreement_of_the_methods": "Each of the defect's volumes and slopes has 2 methods. Of the 8 that aren't close to zero, they agree on every sign, and their range is a median 17% of the largest size. With PBEsol on 6×6×6 k-points, the migration volume is 1.9 Å³ against 1.9, which differs by 0% of the host's volume per atom. Its dipole's components change by up to 0.0 eV and its principal values by 0.1, of at most 8.8. The barrier there is 1.24 eV against 1.25, a change of 1%.", "series_in_PBEsol": {"hydrostatic_pressure": {"volume_change_%": [-1.5, 0.0, 1.5], "pressure_GPa": [4.5, 0.0, -4.13], "lowest_form": {"mean_distance_from_Ni_to_its_12_nearest_Pt_Å": [2.708, 2.722, 2.736], "mean_distance_from_an_empty_site_of_Pt_to_its_neighbours_Å": [2.68, 2.696, 2.712]}, "saddle": {"mean_distance_from_Ni_to_its_8_nearest_Pt_Å": [2.6, 2.612, 2.625], "mean_distance_from_an_empty_site_of_Pt_to_its_neighbours_less_any_that_has_left_its_site_Å": [2.734, 2.749, 2.764]}, "barrier_eV": [1.304, 1.253, 1.204]}, "biaxial_strain_on_(1 1 1)_unless_another_is_named": {"strain_%": [-2.0, -1.0, 0.0, 1.0, 2.0], "stress_GPa": [-8.05, -3.65, 0.0, 3.17, 6.1], "volume_change_per_unit_strain": 0.78, "lowest_form": {"mean_distance_from_Ni_to_its_12_nearest_Pt_Å": [2.707, 2.715, 2.722, 2.729, 2.735], "mean_distance_from_an_empty_site_of_Pt_to_its_neighbours_Å": [2.679, 2.688, 2.696, 2.704, 2.712]}, "saddle": {"plane": ["(1 -1 -1)", "(1 -1 -1)", null, "(1 1 1)", "(1 1 1)"], "mean_distance_from_Ni_to_its_8_nearest_Pt_Å": [2.58, 2.595, 2.612, 2.622, 2.63], "mean_distance_from_an_empty_site_of_Pt_to_its_neighbours_less_any_that_has_left_its_site_Å": [2.736, 2.743, 2.749, 2.755, 2.761]}, "barrier_eV": [1.258, 1.259, 1.253, 1.196, 1.129]}, "uniaxial_stress_along_[1 0 0]_unless_another_is_named": {"strain_%": [-1.0, 0.0, 1.0], "stress_GPa": [-1.44, 0.0, 1.56], "volume_change_per_unit_strain": 0.17, "lowest_form": {"direction": ["[1 0 0]", null, "[0 1 0]"], "mean_distance_from_Ni_to_its_12_nearest_Pt_Å": [2.72, 2.722, 2.723], "mean_distance_from_an_empty_site_of_Pt_to_its_neighbours_Å": [2.694, 2.696, 2.698]}, "saddle": {"direction": ["[0 1 0]", null, "[1 0 0]"], "mean_distance_from_Ni_to_its_8_nearest_Pt_Å": [2.613, 2.612, 2.621], "mean_distance_from_an_empty_site_of_Pt_to_its_neighbours_less_any_that_has_left_its_site_Å": [2.747, 2.749, 2.75]}, "barrier_eV": [1.22, 1.253, 1.167]}}, "run_times": ["PBEsol relaxation and search for lower states of the perfect supercell, in the DFT code, 2 runs (108 atoms): 98 to 134 s each on 32 vCPUs (AMD EPYC).", "PBEsol relaxation and search for lower states, in the DFT code, 2 runs (107 atoms): 740 to 1,281 s each on 32 vCPUs (Intel Xeon).", "PBEsol relaxations and searches for lower states under strain of the perfect supercell, in the DFT code, 5 runs (108 atoms): 255 to 573 s each on 32 vCPUs (AMD EPYC, AMD EPYC 9755).", "PBEsol relaxations and searches for lower states under strain, in the DFT code, 3 runs (107 atoms): 556 to 2,376 s each on 32 vCPUs (AMD EPYC, Intel Xeon).", "PBEsol saddle search, in the DFT code (107 atoms): 928 s on 32 vCPUs (AMD EPYC 9755).", "PBEsol saddle search and search for lower states, in the DFT code, 2 runs (107 atoms): 1,342 to 2,027 s each on 32 vCPUs (AMD EPYC, AMD EPYC 9755).", "PBEsol saddle searches and searches for lower states under strain, in the DFT code, 3 runs (107 atoms): 3,142 to 6,768 s each on 32 vCPUs (AMD EPYC, Intel Xeon).", "r²SCAN relaxation and search for lower states of the perfect supercell, in the DFT code (108 atoms): 297 s on 32 vCPUs (AMD EPYC).", "r²SCAN relaxation and search for lower states, in the DFT code (107 atoms): 1,954 s on 32 vCPUs (AMD EPYC).", "r²SCAN saddle search and search for lower states, in the DFT code (107 atoms): 3,754 s on 32 vCPUs (AMD EPYC).", "RPBE relaxation and search for lower states of the perfect supercell, in the DFT code (108 atoms): 120 s on 32 vCPUs (AMD EPYC).", "RPBE relaxation and search for lower states, in the DFT code (107 atoms): 343 s on 32 vCPUs (AMD EPYC).", "RPBE saddle search and search for lower states, in the DFT code (107 atoms): 1,124 s on 32 vCPUs (AMD EPYC).", "PBEsol saddle search and search for lower states, in the DFT code, in which at least one calculation stopped for want of memory (107 atoms): 723 s on 32 vCPUs (Intel Xeon)."]}